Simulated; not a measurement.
{"material": "amorphous Si₆₉Zr₁₆Al₁₅ oxide", "nominal_atomic_percent": {"Al": 5.13, "O": 65.81, "Si": 23.59, "Zr": 5.47}, "how_its_cells_were_made": "The learned potential PET-MAD-S 1.6 cooled 6 melts of about 100 atoms (starting temperature 4000 to 4500 K) at 87 to 98 K/ps, with its pressure corrected to DFT's, to 45% of their starting temperature, and then to 300 K in a few ps. VASP, in r²SCAN+rVV10 without spin, then relaxed each glass's atoms and volume at 0 K. Springs kept the hot anions from pairing. So fast a quench leaves more disorder than a real glass has, and the composition may really crystallise or unmix.", "cells": 6, "density": {"method": "The volume that VASP's r²SCAN+rVV10 gave after the learned potential's quench.", "known_error": "It was 4% from the measured density (root mean square) in 45 oxide glasses and dense films.", "g_per_cm3": 2.84}, "thermal_conductivity": {"method": "Calculated by the harmonic theory of Allen and Feldman, in r²SCAN+rVV10 without spin, by our plane-wave PAW DFT code. That relaxed each cell's atoms again at its volume, to 0.003 eV/Å, and found its force constants by perturbation theory, at 500 eV and Γ. They were interpolated to 4×4×4 wavevectors, with the long-ranged forces of the Born charges. A mode's diffusivity sums its couplings to the others by the heat flux, and we gave that sum's delta function a Gaussian's standard deviation of 1.4 to 1.5 meV, which is four spacings of the lower half of the modes. The modes have Bose–Einstein statistics, and the structure is frozen at every temperature. Anharmonicity, the long free paths of sound waves, any electrons' heat and a film's interfaces are left out.", "known_error": "It usually reads low, and it failed its check on films. For about 55 bulk oxide glasses at room temperature, it gave a median 0.8 of the measured value, and 0.65 to 1.1 for eight in ten. About a quarter of those were measured as diffusivities, which we multiplied by our own heat capacities. For 19 oxide and nitride films the median was 0.8 too, but that range was 0.5 to 1.6, and it predicted the changes between one laboratory's films no better than assuming none. In–Zn and In–Ga–Zn oxides read 0.45 to 0.75, and no oxide of Hf or Zr could be checked. Other temperatures are nearly unchecked, and the cold values can be much lower still, as Si₃N₄'s was at 100 K.", "numerical_tests": "In tests on three to fourteen oxide cells each, other k-points, a higher cutoff or HSE06 moved the value at 300 K by under 2%. Twice the atoms moved Al₂O₃'s by 2%, and SiO₂'s by −1 ± 8%. VASP's force constants, with our own sum, agreed within 3% in two cells.", "cautions": ["Some of these results are doubtful; see the notes after them."], "at_300_k_w_per_m_k": 0.862, "its_standard_error_over_the_cells": 0.02, "by_cell_at_300_k_w_per_m_k": {"1": 0.854, "2": 0.854, "3": 0.85, "4": 0.874, "5": 0.95, "6": 0.791}, "thermal_diffusivity_at_300_k_mm2_per_s": 0.459, "by_temperature_w_per_m_k": {"100 K": 0.439, "150 K": 0.604, "200 K": 0.718, "250 K": 0.8, "300 K": 0.862, "400 K": 0.947, "500 K": 1.0, "600 K": 1.04}, "notes_on_the_results": {"cautions": ["In cell 2, some interpolated modes away from Γ are imaginary, and are left out."]}}, "minimum_thermal_conductivity": {"method": "Cahill and Pohl's formula, for comparison, with the speeds of sound from Voigt's averages of VASP's r²SCAN+rVV10 elastic constants. For those a learned potential proposed how the ions follow a strain.", "known_error": "For about 75 oxides and nitrides, the value at 300 K was a median 1.0 times the measured one, and 0.7 to 1.6 for eight in ten. Such cells' Young's moduli average about a fifth under the measured ones, so the speeds are probably a tenth low.", "longitudinal_and_transverse_speeds_km_per_s": [5.83, 3.34], "at_300_k_w_per_m_k": 1.0, "at_high_temperature_w_per_m_k": 1.2}, "thermodynamics": {"method": "Our harmonic sums over the same r²SCAN+rVV10 modes of our DFT code, at constant volume.", "known_error": "They weren't checked against measurements. They leave out anharmonicity, expansion, the glass transition and the configurational entropy.", "heat_capacity_j_per_g_k": {"100 K": 0.241, "150 K": 0.377, "200 K": 0.491, "250 K": 0.584, "300 K": 0.661, "400 K": 0.775, "500 K": 0.851, "600 K": 0.902}, "vibrational_entropy_at_300_k_j_per_k_and_mole_of_atoms": 15.1, "zero_point_energy_mev_per_atom": 96.7}, "vibrations": {"method": "Our sums over the same harmonic r²SCAN+rVV10 modes and Allen–Feldman diffusivities of our DFT code, with the cells pooled. A participation ratio is 1 where all atoms share a mode's energy equally.", "known_error": "They weren't checked against measurements. In four cells of various glasses, VASP's wavenumbers agreed within about 5 cm⁻¹ (root mean square). So small a cell describes the lowest band poorly, and overstates a localised mode's participation ratio.", "columns": ["per cent of the modes", "their mean diffusivity in mm²/s", "per cent of the conductivity at 300 K", "their mean participation ratio at Γ", "per cent of the infrared intensity at Γ, by the Born charges of every cell"], "by_wavenumber_per_cm": {"0 to 100": [6.3, 0.88, 19.1, 0.38, 0.2], "100 to 200": [12.6, 0.666, 28.0, 0.45, 1.1], "200 to 300": [13.3, 0.497, 20.5, 0.44, 2.5], "300 to 400": [13.4, 0.364, 13.5, 0.45, 5.9], "400 to 500": [11.2, 0.304, 8.3, 0.43, 10.4], "500 to 600": [7.3, 0.246, 3.6, 0.35, 6.1], "600 to 700": [6.0, 0.247, 2.5, 0.31, 6.3], "700 to 800": [6.4, 0.222, 1.9, 0.25, 6.9], "800 to 900": [4.7, 0.112, 0.6, 0.15, 8.5], "900 to 1000": [4.9, 0.126, 0.5, 0.12, 15.8], "1000 to 1100": [7.0, 0.208, 0.9, 0.18, 22.6], "1100 to 1200": [5.4, 0.273, 0.6, 0.15, 11.8], "1200 to 1300": [1.4, 0.178, 0.1, 0.05, 1.8]}}, "dielectric_response": {"method": "Perturbation theory in r²SCAN+rVV10 by our DFT code, on a shifted 2×2×2 mesh, with the ions' part from the harmonic modes at Γ. One soft mode can dominate that part in a cell, so these are medians over every cell.", "known_error": "These weren't themselves checked against measurements. In 356 oxide cells both constants were a median 2% above those of a method in VASP, whose static constant erred by about 25% against measured oxides. That one was 1.6 to 1.8 times too high for five of nine films with much La or Zr, and only 0.4 to 0.6 of the four highest measured constants, those of Nb₂O₅, SrTa₂O₆, LaLuO₃ and a bismuth borate.", "electronic_dielectric_constant": 2.55, "static_dielectric_constant": 6.08, "mean_born_charges_e": {"Al": 2.81, "O": -1.78, "Si": 3.34, "Zr": 4.3}}, "run_times": ["r²SCAN+rVV10 relaxation, perturbation theory with a field and Allen–Feldman sums in our DFT code, 6 runs (97 to 102 atoms): 369 to 542 s each on 16 vCPUs (AMD EPYC, Intel Xeon)."]}